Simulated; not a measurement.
{"formula": "MgB4O7", "space_group": "Cmcm", "property": "band gap under pressure", "method": {"name": "r²SCAN, from cells of slightly less and more volume with the shape and atoms relaxed, at 0 K", "program": "dft", "known_error": "In our tests of r²SCAN on nine mostly stiff crystals without moments, the gap's dE/d ln V was on average 1.0 eV from the measured one and its dE/dP 7 meV per GPa, though a soft crystal's error per GPa can be many times that."}, "notes": ["The remaining notes are on the crystal's structure and ground state.", "The gap in r²SCAN is typically 20 to 30% too narrow, by our tests."], "values": {"gap_slope_with_pressure_meV_per_GPa": 37.9, "gap_slope_with_log_volume_eV": -8.37, "least_direct_gap_slope_with_log_volume_eV": -8.45, "hydrostatic_bulk_modulus_GPa": 220}, "structure": {"cell": {"a": 10.817, "b": 6.512, "c": 5.138}, "sites": [["Mg", "4c", 0, 0.2305, 0.25], ["B", "8e", 0.2968, 0, 0], ["B", "8g", 0.1174, 0.8045, 0.25], ["O", "4c", 0, 0.9181, 0.25], ["O", "8g", 0.219, 0.9761, 0.25], ["O", "16h", 0.1282, 0.3181, 0.5202]], "relaxed_in": "r²SCAN", "starting_structure": "a calculated one from the Alexandria database"}, "ground_state": {"method": "r²SCAN", "program": "dft", "energy_above_hull_meV_per_atom": 21, "band_gap_eV": 7.67, "magnetic_order": "none"}, "notes_on_the_results": {"notes": ["With 2% less and more volume (steps of 0.02 in ln V), and the shape and atoms relaxed, the pressure changes by +4.60 and −4.21 GPa, which is a bulk modulus of 220 GPa. Each 1% of volume changes a by 0.27%, b by 0.40% and c by 0.33%.", "The r²SCAN gap changes by +161 meV when squeezed and by −174 meV when stretched, so dE/d ln V is −8.37 eV and dE/dP is 37.9 meV per GPa.", "The least direct gap changes by +162 meV when squeezed and by −175 meV when stretched, so its dE/d ln V is −8.45 eV and its dE/dP is 38.3 meV per GPa.", "The remaining notes are on the crystal's structure and ground state.", "The crystal lies 21 meV per atom above another structure of this formula, one from the Materials Project in space group Pbca."]}, "run_times": {"this_property": ["r²SCAN relaxation in a fixed cell, 6 runs (24 atoms, 216 k-points): from 9 s (2 steps) to 15 s (5 steps) on 16 vCPUs (AMD EPYC), summing to 72 s.", "r²SCAN single point with band energies, 2 runs (24 atoms, 75 k-points, bands at 37 k-points): 11 to 12 s each on 4 vCPUs (AMD EPYC).", "r²SCAN single point with band energies (24 atoms, 75 k-points, bands at 37 k-points): 7 s on 16 vCPUs (AMD EPYC).", "Together these used 23 vCPU-minutes."]}}